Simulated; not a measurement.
{"step": "Rh(EtCp)(chd)* → Rh(cyclo[CH2CHCHCHCHCH])(EtCp)* + H*", "covered_by": "CO*, 12 in the cell, or 7.6 a nm²", "abbreviations": {"EtCp": "ethylcyclopentadienyl, C7H9", "chd": "1,3-cyclohexadiene, C6H8"}, "face": "Rh(111)", "about": "Part of a network of reactions for the thermal atomic layer deposition of Rh on itself. The slab was cut from the crystal at rev-vdW-DF2's lattice (a = 3.811 Å), and is 6.6 Å thick, with its lowest 50% of atoms held. In rev-vdW-DF2's tests of this slab with Cl, CO and an adatom, a finer k-mesh than the energies' moved an energy of adsorption by up to 0.01 eV (0.6%), a wider cell (where the site was the same) by 0.04 eV (2.1%), and more held layers by 0.06 eV (3.0%), where the percentages are of those energies' mean size. The clean slab has no moment in rev-vdW-DF2, but r²SCAN+rVV10 has a magnetic state that is 3 meV an atom lower, which isn't used.", "method": "Plane-wave PAW DFT in our DFT code. rev-vdW-DF2 made the structures and vibrations, from starts that learned potentials proposed, and r²SCAN+rVV10, optB88-vdW and RPBE are single points on those structures. optB88-vdW is close kin to rev-vdW-DF2, so their agreement shows little. RPBE has no dispersion, so it binds large fragments too weakly, to the slab and to each other. A star marks what is adsorbed. Energies are electronic, with no zero-point energy unless they say so. PET-MAD ran with D3 dispersion. The slab is Rh100, with its lowest 50 atoms held, in a cell of 1.57 nm² by 27.5 Å, with a dipole correction. Its k-mesh is 2×2 shifted for structures and 3×3 for energies, which are extrapolated from a Gaussian smearing of 0.2 eV. Each energy had a search for lower electronic states. rev-vdW-DF2's also tested for a magnet, and the other methods have spin only where it found one. In a bond or a structure the slab's atoms are marked (s) and the layer's (l), and z is from the slab's highest atom under the layer alone. Atoms count as bonded within 1.22 times the sum of their covalent radii plus 0.1 Å, and hollows of different stacking aren't told apart. Wavenumbers are with the slab held still, so by the reduced mass the stretch of a bond to one of its atoms is too low, by up to about half where that atom is much the lighter. The layer is held still too, so the stretch of a heavy atom's bond to one of its light atoms can be several times too low. The layer's copies are spectators, and whatever the equation names is added to them. Every structure has that same count, which stay whole on the slab but are arranged anew, and its energy is taken against the layer alone, as its own search arranged it, which needn't be the lowest way. What is added can squeeze the spectators into the rest of a small cell, which can cost more than on a wide face at this coverage. Only a metal atom that is added, bare or in a complex, may bond to spectators, and not if one of its ligands is their like. Any other bond to one counts as another species, and so as another step. Whether such a layer would form, or last at a process's temperature, isn't tested here. Each reactant and product is at its lowest found, in a cell of its own with the whole layer. But Rh(EtCp)(chd)* was sought by landing the free molecule, so a lower form may lie behind a barrier. A path may pass through such a form, and the values still count from the given one.", "the_layer_alone_in_rev-vdW-DF2": {"copies_by_their_bonds": {"C to 3 Rh": 9, "C to 1 Rh": 3}}, "search": "The learned potential PET-MAD began 18 scans and 40 guesses with the bonds half made, tried tops in 112 further arrangements of the spectators, and refined the lowest. DFT tried 3 of its lowest paths, and a lower one may exist. Moves between sites, of the spectators too, are taken to be faster than the step.", "known_errors": ["Against 15 barriers of small molecules on Ru, Rh, Ir and NiAl, derived from measurements (three are those of functionals that match molecular beams, one of them RPBE), the mean absolute error was 0.41 eV (46% of the mean size) in rev-vdW-DF2, 0.50 (55%) in r²SCAN+rVV10, 0.35 (39%) in optB88-vdW and 0.16 (18%) in RPBE. On average rev-vdW-DF2 put the 7 from the gas 0.56 eV (77%) too low, the 5 splittings on the surface 0.29 eV (31%) too low and the 3 recombinations 0.28 eV (22%) too high. In rev-vdW-DF2, 29 differences between them of over 0.2 eV (0.87 on average) were 58% off, and 86% had the right sign. So rev-vdW-DF2 missed our pass mark (0.2 eV and 25%, with differences under 50% off and 85% right in sign). RPBE met it. Trends between faces are barely tested. No measured case had a halogen, a precursor or a large ligand, or was on Mo or a silicide.", "In all 26 whole reactions that were checked against tabulated enthalpies (of metal halides, carbonyls and RuO₄), all four methods put the way from the gaseous precursor to the film too far uphill, by a mean 1.6 to 1.9 eV a molecule (47% to 57% of the mean size). Their spread doesn't show this error, and how it's shared among the steps is unknown.", "That check is of clean faces. Among spectators only two values were checked, water's binding among O on Ru and CO's barrier to burning among O on Rh (with 0.44 of a layer, against the measured 0.5), and the mean absolute error was 0.18 eV (20% of the mean size) in rev-vdW-DF2, 0.33 (37%) in r²SCAN+rVV10, 0.18 (21%) in optB88-vdW and 0.27 (30%) in RPBE. These are too few for a pass.", "A lower arrangement may exist. A fragment that is no step's reactant has seldom had such a start.", "Of 161 random states and tops on covered faces, a search twice as long from another seed found one lower by over 0.1 eV for 29 (18%), by 1.12 eV at most, and only a higher one for 25. It found one for 1 of the 2 that had none.", "In 14 random cases with no spin in the narrower cells, VASP's r²SCAN+rVV10 gave the saddles' heights over their two ends within 0.008 eV of this program's on average (1.0% of their mean size), and 0.04 eV at worst."], "outcome": "The top is a saddle that was converged on DFT's forces, with a negative curvature along its mode. DFT relaxations from its two sides gave the structures before and after it. Those could stop at 0.05 eV/Å, so either may be a shelf and no true minimum.", "top_above_the_reactants_eV": {"covered": {"rev-vdW-DF2": 0.72, "r²SCAN+rVV10": 0.94, "optB88-vdW": 0.67, "RPBE": -0.09, "range": "1.03 eV, 170% of their mean size (0.27 eV without RPBE)"}, "clean": {"rev-vdW-DF2": 0.77, "r²SCAN+rVV10": 0.81, "optB88-vdW": 0.76, "RPBE": 0.61}}, "top_above_the_free_molecule_eV": {"covered": {"rev-vdW-DF2": -1.39, "r²SCAN+rVV10": -1.74, "optB88-vdW": -1.55, "RPBE": 0.92, "range": "2.66 eV, 190% of their mean size (0.35 eV without RPBE)", "signs": "differ, but only by RPBE's"}, "clean": {"rev-vdW-DF2": -0.73, "r²SCAN+rVV10": -1.1, "optB88-vdW": -0.75, "RPBE": 1.16}}, "rise_of_the_top_from_the_clean_face_eV": {"rev-vdW-DF2": -0.66, "r²SCAN+rVV10": -0.64, "optB88-vdW": -0.8, "RPBE": -0.24, "range": "0.56 eV, 96% of their mean size (0.16 eV without RPBE)", "signs": "agree"}, "rates": {"about": "By transition-state theory, at kT/h over the highest in free energy of the top and the two sides, with no tunnelling, diffusion or count of equivalent paths. Where two fragments meet, a constant is per site, and is to be multiplied by both coverages. The adsorbate's atoms vibrate harmonically on a rigid slab, with imaginary modes and those under 50 cm⁻¹ raised to that, which understates the entropy of what is loosely bound. They leave out the layer's own vibrations and the entropy of its arrangements. The products apart have no energy here, so no rise to them is counted.", "°C": [200, 300, 400], "forward": {"rev-vdW-DF2_zero_point_change_to_the_top_eV": -0.09, "rev-vdW-DF2_prefactor_over_the_top_at_300_°C_per_s": "1.0e+13", "log10_rate_constant_per_s": {"rev-vdW-DF2": [6.2, 7.4, 8.3], "r²SCAN+rVV10": [3.9, 5.5, 6.7], "optB88-vdW": [6.8, 7.9, 8.7], "RPBE": [13.0, 13.1, 13.1], "range": [9.1, 7.6, 6.4], "range_without_RPBE": [2.9, 2.4, 2.0]}}, "from_the_gas": {"about": "Of an ideal gas that is trapped at every collision, and then either leaves or takes this step, on 15 sites a nm². It assumes a free way to where the path begins, which may be a ready hole in the layer, so the real chance may be orders of magnitude lower.", "collisions_per_site_and_s_at_10_Pa": [4900.0, 4400.0, 4100.0], "log10_chance_per_collision_if_the_way_in_is_free": {"rev-vdW-DF2": [0.0, 0.0, 0.0], "r²SCAN+rVV10": [0.0, 0.0, 0.0], "optB88-vdW": [0.0, 0.0, 0.0], "RPBE": [-16.3, -14.2, -12.7], "range": [16.3, 14.2, 12.7], "range_without_RPBE": [0.0, 0.0, 0.0]}}}, "in_rev-vdW-DF2": {"apart": {"Rh(EtCp)(chd)*": "C to 1 Rh (×4)"}, "along_the_path": {"before": {"eV_against_the_top_on_the_structures_mesh": -0.2, "parting_C24–H25_Å": 1.18, "bonded": "H to 1 Rh"}, "top": {"eV_against_the_top_on_the_structures_mesh": 0.0, "parting_C24–H25_Å": 1.57, "bonded": "H to 1 Rh"}, "after": {"eV_against_the_top_on_the_structures_mesh": -0.7, "parting_C24–H25_Å": 4.22, "bonded": "H to 3 Rh"}}, "at_the_top": {"bonds_to_the_slab_Å": {"H25–Rh(s)": [1.65]}, "own_bonds_Å": {"C2–C6": 1.53, "Rh1–C9": 2.23, "C6–C9": 1.5, "Rh1–C10": 2.18, "C9–C10": 1.45, "Rh1–C12": 2.2, "C10–C12": 1.43, "Rh1–C14": 2.19, "C12–C14": 1.44, "Rh1–C16": 2.23, "C9–C16": 1.43, "C14–C16": 1.43, "Rh1–C18": 2.16, "Rh1–C20": 2.16, "C18–C20": 1.43, "Rh1–C22": 2.18, "C20–C22": 1.43, "Rh1–C24": 2.54, "C22–C24": 1.43, "C24–C27": 1.52, "Rh1–C30": 2.21, "C18–C30": 1.42, "C27–C30": 1.5}, "bader_charge_e": 0.84, "bader_charges_e": {"Rh1": 0.54, "C2": 0.04, "C6": 0.07, "C9": -0.05, "C10": -0.09, "C12": -0.09, "C14": -0.09, "C16": -0.08, "C18": -0.07, "C20": -0.1, "C22": -0.08, "C24": -0.07, "C27": 0.07, "C30": -0.07}, "work_function_eV": {"the_layer_alone": 6.87, "with_it": 4.73}, "wavenumbers_cm-1": "481i 22 26 44 47 60 65 84 101 115 157 170 218 233 263 315 342 350 371 388 408 432 505 538 556 578 585 617 634 679 724 759 803 809 815 837 859 871 874 888 902 905 924 944 968 970 985 1007 1013 1031 1041 1048 1059 1078 1122 1127 1167 1186 1219 1244 1288 1296 1300 1337 1355 1363 1374 1381 1386 1390 1416 1418 1442 1443 1451 1456 1525 2648 2909 2954 2962 2999 3026 3039 3066 3074 3090 3101 3116 3134 3137 3148 3159", "to_the_nearest_spectators_Å": ["H26–O(l) 2.45", "H19–O(l) 2.52", "H21–O(l) 2.67"], "structure_Å": "Rh1 0.00 0.00 4.84; C2 -3.94 0.20 5.25; H3 -3.52 0.03 4.25; H4 -4.26 -0.77 5.65; H5 -4.83 0.82 5.13; C6 -2.93 0.88 6.17; H7 -3.38 1.02 7.18; H8 -2.70 1.90 5.81; C9 -1.64 0.14 6.36; C10 -0.41 0.69 6.87; H11 -0.27 1.73 7.17; C12 0.58 -0.34 6.94; H13 1.60 -0.24 7.30; C14 -0.02 -1.53 6.41; H15 0.47 -2.49 6.29; C16 -1.38 -1.24 6.08; H17 -2.09 -1.95 5.63; C18 -0.25 1.51 3.31; H19 -0.97 2.31 3.46; C20 -0.70 0.24 2.82; H21 -1.75 0.08 2.58; C22 0.22 -0.86 2.86; H23 -0.15 -1.88 2.71; C24 1.62 -0.64 3.00; H25 2.06 -0.88 1.51; H26 2.23 -1.49 3.31; C27 2.17 0.78 3.15; H28 2.47 1.20 2.15; H29 3.08 0.77 3.76; C30 1.09 1.60 3.78; H31 1.37 2.51 4.32; Rh(s) 2.08 -0.80 -0.14; O(l) 1.87 -3.78 2.55; O(l) -3.28 2.21 2.46; O(l) -3.27 -2.11 2.53"}}, "notes": ["Where a top lies below the reactants or the products, the barrier is only the rise to the higher of those.", "In RPBE the reactant lies above the free molecule at this structure, so barriers and rates from that state mean little there."], "doubts": ["The barrier to getting through the layer from the gas has no estimate here, and may be what limits this step."], "run_times": ["a search for a fragment's layers with the learned potential PET-MAD (162 atoms): 3,281 s on 16 vCPUs (AMD EPYC).", "anneals by molecular dynamics, and relaxations with a learned potential, and not DFT (124 atoms): 139 s on one shared H100.", "relaxations with a learned potential, and not DFT (124 atoms): 2 s on one shared H100.", "rev-vdW-DF2 relaxation of a slab in our DFT code, 4 runs (124 atoms): 182 to 451 s each on 16 vCPUs (AMD EPYC, Intel Xeon).", "rev-vdW-DF2 single point on a slab in our DFT code, with a search for lower electronic states, 4 runs (124 to 155 atoms): 228 to 3,431 s each on 16 vCPUs (Intel Xeon).", "a search for a fragment's poses with the learned potential PET-MAD (131 atoms): 1,600 s on 16 vCPUs (AMD EPYC).", "a search for a step's saddles with the learned potential PET-MAD, 2 runs (131 to 155 atoms): 2,739 to 3,797 s each on 16 vCPUs (AMD EPYC).", "a search for a fragment's poses among spectators with the learned potential PET-MAD (155 atoms): 1,085 s on 16 vCPUs (Intel Xeon).", "rev-vdW-DF2 search for a saddle and its ends in our DFT code, with the learned potential PET-MAD choosing the steps (155 atoms): 4,824 s on 16 vCPUs (Intel Xeon).", "r²SCAN+rVV10 single point on a slab in our DFT code, with a search for lower electronic states, 2 runs (124 to 155 atoms): 554 to 824 s each on 16 vCPUs (AMD EPYC, Intel Xeon).", "optB88-vdW single point on a slab in our DFT code, with a search for lower electronic states, 2 runs (124 to 155 atoms): 179 to 193 s each on 16 vCPUs (AMD EPYC).", "RPBE single point on a slab in our DFT code, with a search for lower electronic states, 2 runs (124 to 155 atoms): 138 to 168 s each on 16 vCPUs (Intel Xeon).", "rev-vdW-DF2 force constants of an adsorbate by finite differences in our DFT code, 6 runs (155 atoms): 1,278 to 3,033 s each on 16 vCPUs (AMD EPYC, Intel Xeon)."]}